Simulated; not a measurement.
{"formula": "YPuS3", "space_group": "Pnma", "property": "magnetic ground state among collinear orders", "method": {"name": "r²SCAN", "program": "dft", "known_error": "On compounds of Ce, Yb and the actinides in our tests, it told rightly whether a magnet has a net moment or is an antiferromagnet in 29 of 41, and gave moments to 30 of 43 that have no magnetic order."}, "notes": ["The moments are spins alone, and a site's is that within a sphere whose radius is about 0.4 of its atom's shortest bond.", "A label such as S1 counts that element's sites, in the structure's order.", "The values with spin–orbit coupling rest on a further run, with no atom moved and the spins started along c. All the others leave it out. A small change in an actinide's spin doesn't show that the coupling matters little.", "A partly filled 5f shell has several states in r²SCAN, and a calculation can end in one that is up to 0.1 eV per atom above the lowest, with another gap and another ranking of the magnetic orders.", "The moments on plutonium are the spins alone, without the orbital moment, which opposes the spin and is usually as large or larger. The real moments on plutonium, and their order, may be quite different, or they may vanish. With five 5f electrons plutonium's real moment is about 1 μB at most, and with six it is zero, so a larger spin here doesn't mean a larger real moment.", "r²SCAN puts the filled 5f levels of plutonium too high and the empty ones too low, so the real gap may be much wider than r²SCAN's.", "The ground state's two gaps alone don't show whether spin–orbit coupling has inverted the bands.", "With spin–orbit coupling a gap in r²SCAN is usually too narrow, unless the bands are inverted, so it needn't be nearer the real one than the gap without."], "caution": "Some of these results are doubtful; see the notes after them.", "structure": {"cell": {"a": 7.425, "b": 3.962, "c": 15.118}, "sites": [["Y", "4c", 0.2366, 0.25, 0.0407], ["Pu", "4c", 0.3669, 0.25, 0.7904], ["S", "4c", 0.1243, 0.25, 0.4331], ["S", "4c", 0.35, 0.25, 0.2185], ["S", "4c", 0.4862, 0.25, 0.6055]], "relaxed_in": "r²SCAN", "starting_structure": "a calculated one from the Alexandria database"}, "values": {"magnetic_order": "ferromagnetic", "kind_of_order_is_decided_in_this_method": false, "net_moment_μB_per_formula_unit": 5.0, "magnetisation_T": 0.52, "site_moments_μB": {"Pu": 4.7, "S1": -0.03, "S2": -0.07}, "with_spin_orbit": {"sizes_of_spin_moments_μB": {"Pu": 4.53}, "net_spin_moment_μB_per_formula_unit": 4.85}, "without_it_on_the_same_k_points": {"sizes_of_spin_moments_μB": {"Pu": 4.7}, "net_spin_moment_μB_per_formula_unit": 5.0}, "list_of_orders": [{"order": "parallel spins", "energy_meV_per_magnetic_atom": 0}, {"order": "spins opposed in none of the Pu–Pu pairs at 3.91 Å, none at 3.96 Å, none at 5.57 Å and all at 6.93 Å", "energy_meV_per_magnetic_atom": 0.2}, {"order": "spins opposed in none of the Pu–Pu pairs at 3.91 Å, half at 3.96 Å, half at 5.57 Å and 1/4 at 6.93 Å", "energy_meV_per_magnetic_atom": 5.9}, {"order": "spins opposed in half of the Pu–Pu pairs at 3.91 Å, none at 3.96 Å, half at 5.57 Å and half at 6.93 Å", "energy_meV_per_magnetic_atom": 10.8}, {"order": "spins opposed in none of the Pu–Pu pairs at 3.91 Å, all at 3.96 Å, all at 5.57 Å and half at 6.93 Å", "energy_meV_per_magnetic_atom": 13.5}]}, "ground_state": {"method": "r²SCAN", "program": "dft", "energy_above_hull_meV_per_atom": 2}, "notes_on_the_results": {"notes": ["By their coarse meshes of k-points, the list's energies can be several meV off.", "The magnetic order is undecided, since the lowest states are too close to rank with confidence. One of them has opposed spins and no net moment, and the values are for another. The pairs that S bridges at over 140° are Pu–S–Pu at 5.57 Å (158°).", "This is the lowest state found from 12 collinear starts. The list's distances and energies, per Pu, are from rougher runs with fewer k-points, on the structure relaxed from parallel spins. With the full k-points, and relaxed only where that promised a gain, the best other state lies 0.3 meV per Pu higher. The gap depends on the order: in r²SCAN and on the same k-points, another state, with opposed spins and no net moment, has a gap that is 0.13 eV wider. The list leaves out further states, from +11.2 up."]}}